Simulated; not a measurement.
{"formula": "MgCdSe2", "space_group": "R3m", "property": "orbital make-up of the electronic states", "method": {"name": "r²SCAN+rVV10, with Löwdin's projections of the states", "program": "our DFT code", "known_error": "In our tests on 61 crystals, our DFT code and VASP agreed within 0.05 eV on a centre and 1 point on a share nine times in ten, but another choice of orbitals often changes a share by 10 to 60% of itself, and typically moves a centre by 0.1 eV, or by 0.3 for an early metal's d and 0.7 for a metal's p."}, "notes": ["Our DFT code projects the states on free atoms' orbitals, made orthogonal by Löwdin's method, and our own script averages over energy, so counts and shares are approximate.", "A shell's centre is the mean energy of the middle 80% of its filled states, over all its element's atoms, and its marks are the means around their 10% and 90% points. Its count includes its share of the bonds, so a formally empty shell has one too.", "In our tests against measurement (in arXiv:1505.05245 and arXiv:2007.11150), r²SCAN put the d states of Zn and Cd 1.6 to 3.2 eV too high.", "Energies are from the valence-band top, and states are counted down to −17 eV. A shell may have gaps between its marks, so its centre is a mean and needn't be a level. Weight in a distant band can pull a mark far out, and the centre too.", "The shares of the highest filled and the lowest empty state are means over any states that are degenerate with them. Those within 0.3 eV can differ, since a flatter band nearby can outweigh that state.", "These states are calculated without spin–orbit coupling, which would split Se 4p.", "The remaining notes are on the crystal's structure and ground state.", "The gap in r²SCAN+rVV10 is typically 20 to 30% too narrow, by our tests."], "caution": "Some of these results are doubtful; see the notes after them.", "structure": {"cell": {"a": 4.256, "c": 20.802}, "sites": [["Mg", "3a", 0, 0, 0], ["Cd", "3a", 0, 0, 0.4979], ["Se", "3a", 0, 0, 0.3709], ["Se", "3a", 0, 0, 0.8768]], "relaxed_in": "r²SCAN+rVV10", "starting_structure": "a calculated one from the Alexandria database"}, "values": {"filled_shells": {"Cd 4d": {"electrons_per_atom": 10.0, "centre_eV": -7.63, "lower_mark_eV": -7.8, "upper_mark_eV": -7.4}, "Se 4p": {"electrons_per_atom": 5.3, "centre_eV": -1.84, "lower_mark_eV": -3.6, "upper_mark_eV": -0.6}}, "shares_within_0.3_eV_of_the_valence_band_top_percent": {"Se 4p": 93, "Cd 4d": 5, "the rest": 2}, "shares_within_0.3_eV_of_the_conduction_band_bottom_percent": {"Se 4p": 10, "the rest": 90}, "shares_of_the_highest_filled_state_percent": {"Se 4p": 93, "Cd 4d": 5, "the rest": 2}, "shares_of_the_lowest_empty_state_percent": {"Se 4p": 4, "the rest": 96}}, "ground_state": {"method": "r²SCAN+rVV10", "program": "our DFT code", "energy_above_hull_meV_per_atom": 15, "magnetic_order": "none"}, "notes_on_the_results": {"notes": ["The rest of the states lies in shells that aren't named, such as most elements' outer s, or in no orbital, as between the atoms. At the conduction-band bottom it is so large that the named shells are a poor description. Most metals' empty p shells aren't projected on, so their neighbours' counts and shares take in part of that weight."]}, "run_times": {"this_property": ["Our DFT code, r²SCAN+rVV10 single point with density of states (4 atoms, 7×7×7 k-mesh, 15×15×15 k-mesh for the density of states): 13 s on 16 vCPUs (AMD EPYC)."]}}